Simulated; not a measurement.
{"formula": "V12RhPt3", "space_group": "Pmmm", "property": "electric field gradients and quadrupole couplings", "method": {"name": "r²SCAN", "program": "dft", "known_error": "These runs use the DFT code's usual PAW data, as the ground state did."}, "notes": ["The gradients are for atoms at rest. Vzz is the tensor's principal value of largest size. A coupling is the size of eQVzz/h, for the isotope's tabulated quadrupole moment Q (Stone, IAEA, INDC(NDS)-0833, 2021). A site's number counts its element's sites in the structure's order.", "Spin–orbit coupling is left out, which can move the gradients at and beside Pt. In our tests it moved some heavy elements' by next to nothing, and Bi's in Bi₂Se₃ by over half.", "The gradients are those of the magnetic state, whose order, uneven filling of the orbitals or slight distortion can give a site a gradient or an asymmetry that the structure's symmetry forbids. Where it makes a site's atoms differ, the largest is given. An NQR line leaves out the hyperfine field of that order, which would split it.", "The remaining notes are on the crystal's structure and ground state.", "r²SCAN can give a metal moments that are too large, or that the real one lacks, and can choose the wrong order."], "caution": "Some of these results are doubtful; see the notes after them.", "values": {"sites": {"V1": {"Vzz_1e21_V_per_m2": 1.04, "asymmetry": 0.21, "isotope": "51V", "quadrupole_coupling_size_MHz": 1.31, "highest_NQR_line_MHz": 0.28}, "V2": {"Vzz_1e21_V_per_m2": 0.96, "asymmetry": 0.34, "isotope": "51V", "quadrupole_coupling_size_MHz": 1.21, "highest_NQR_line_MHz": 0.256}, "V3": {"Vzz_1e21_V_per_m2": 0.92, "asymmetry": 0.35, "isotope": "51V", "quadrupole_coupling_size_MHz": 1.15, "highest_NQR_line_MHz": 0.244}, "V4": {"Vzz_1e21_V_per_m2": -0.1, "asymmetry": 0.55, "isotope": "51V", "quadrupole_coupling_size_MHz": 0.129, "highest_NQR_line_MHz": 0.027}, "V5": {"Vzz_1e21_V_per_m2": 0.48, "asymmetry": 0.78, "isotope": "51V", "quadrupole_coupling_size_MHz": 0.604, "highest_NQR_line_MHz": 0.121}, "Rh": {"Vzz_1e21_V_per_m2": 0.39, "asymmetry": 0.33}, "Pt1": {"Vzz_1e21_V_per_m2": -1.21, "asymmetry": 0.76, "Vzz_axis": "along c"}, "Pt2": {"Vzz_1e21_V_per_m2": 1.1, "asymmetry": 0.54, "Vzz_axis": "along a"}}}, "structure": {"cell": {"a": 4.78, "b": 4.779, "c": 9.561}, "sites": [["V", "2i", 0.2519, 0, 0], ["V", "2j", 0.2495, 0, 0.5], ["V", "2r", 0, 0.5, 0.1238], ["V", "2r", 0, 0.5, 0.3734], ["V", "4v", 0.5, 0.2526, 0.2482], ["Rh", "1f", 0.5, 0.5, 0], ["Pt", "1h", 0.5, 0.5, 0.5], ["Pt", "2q", 0, 0, 0.249]], "relaxed_in": "r²SCAN", "starting_structure": "a guess, made by putting other elements into another crystal's structure, and relaxing or resizing it with learned potentials"}, "ground_state": {"method": "r²SCAN", "program": "dft", "energy_above_hull_meV_per_atom": 3, "magnetic_order": "antiferromagnetic"}, "notes_on_the_results": {"notes": ["By Löwdin's projections in the DFT code, Pt1's d orbitals hold 8.78 electrons, and dxy + dx²−y² − (dxz + dyz)/2 − dz² is 0.00, with z along the axis of Vzz; Pt2's d orbitals hold 8.77 electrons, and dxy + dx²−y² − (dxz + dyz)/2 − dz² is 0.00, with z along the axis of Vzz. These counts move charge from anions to cations, so they compare only between sites with like neighbours, and to about 0.03 electron. A positive imbalance makes Vzz more positive, but uneven p orbitals, which aren't counted, often outweigh it.", "The gradient at Pt1 and Pt2 is what is left of large parts that cancel.", "At V1, V2, V3, V4, V5 and Rh, a coarser mesh of k-points may change the gradient by up to a quarter, or by 0.04 × 10²¹ V/m² where it is small.", "We haven't compared a gradient at Pt1 and Pt2 with measurement, so the known error doesn't cover it."]}, "run_times": {"this_property": ["r²SCAN single point with electric field gradients (16 atoms, 900 k-points, spin-polarised): 3.0 min on 16 vCPUs (Intel Xeon).", "r²SCAN single point with electric field gradients on a coarser k-mesh as a check (16 atoms, 448 k-points, spin-polarised): 73 s on 16 vCPUs (Intel Xeon).", "r²SCAN single point (16 atoms, 448 k-points, spin-polarised): 3.6 min on 16 vCPUs (AMD EPYC).", "Together these used 2.1 vCPU-hours."]}}